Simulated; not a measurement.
{"formula": "Na3Li3ZnF8", "space_group": "R-3m", "property": "band gap", "method": {"name": "HSE06, without phonons or spin–orbit coupling, but for the values that name the coupling", "program": "dft"}, "notes": ["Coordinates of k are in the reciprocal axes of the conventional cell."], "values": {"band_gap_eV": 7.91, "gap_type": "direct", "valence_top_at": "Γ", "conduction_bottom_at": "Γ", "least_direct_gap_eV": 7.91, "band_gap_with_spin_orbit_eV": 7.9}, "structure": {"cell": {"a": 6.014, "c": 15.578}, "sites": [["Na", "9d", 0.5, 0, 0.5], ["Li", "9e", 0.5, 0, 0], ["Zn", "3a", 0, 0, 0], ["F", "6c", 0, 0, 0.2595], ["F", "18h", 0.1618, 0.8382, 0.0711]], "relaxed_in": "r²SCAN", "starting_structure": "a calculated one from the Alexandria database"}, "ground_state": {"method": "r²SCAN", "program": "dft", "energy_above_hull_meV_per_atom": 46, "band_gap_eV": 6.23, "magnetic_order": "none"}, "notes_on_the_results": {"notes": ["The valence bands are as high at the zone-boundary point k = (0, 0.5, 1), to within 0.01 eV.", "The gap with spin–orbit coupling is HSE06's, less the 0.01 eV that the coupling takes from the gap in r²SCAN on this structure."], "on_the_method": {"known_error": "In our tests on 19 halides to which it gave over 6 eV, HSE06 was 2 eV narrower than the measured gap on average."}}, "run_times": {"this_property": ["HSE06 single point with band energies (15 atoms, 3×3×3 k-mesh, bands at 3 k-points): 13 s on 16 vCPUs (Intel Xeon).", "r²SCAN+SOC single point with band energies (15 atoms, 4×4×4 k-mesh, with a search for the band edges over many further k-points): 8 s on 16 vCPUs (Intel Xeon).", "Together these used 5.6 vCPU-minutes.", "Of these, the runs added for a study of the band edges with spin–orbit coupling (methods run: r²SCAN+SOC) used 2.1 vCPU-minutes.", "A calculation may also rest on runs that weren't added for it."]}}